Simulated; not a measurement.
{"formula": "Mg3Pd3In2", "space_group": "Immm", "property": "plasma frequency and Fermi velocity", "method": {"name": "r²SCAN", "program": "The DFT code and BoltzTraP2 26.3.1", "known_error": "In our tests on 28 metals, its plasma frequencies missed the measured ones by 13% in the median and were mostly too high, most of all in the magnets Fe and FeSn, at 1.7 and 2.6 times the measured."}, "notes": ["BoltzTraP2 interpolated the bands from 4873 irreducible k-points. The sums over the Fermi surface are at 300 K, without spin–orbit coupling. The plasma frequency is Drude's, unscreened. All electrons are taken to have one mean free path λ, which isn't calculated. Correlations that make electrons heavier are left out."], "structure": {"cell": {"a": 3.051, "b": 4.531, "c": 21.526}, "sites": [["Mg", "2a", 0, 0, 0], ["Mg", "4j", 0.5, 0, 0.3943], ["Pd", "2c", 0.5, 0.5, 0], ["Pd", "4j", 0.5, 0, 0.104], ["In", "4i", 0, 0, 0.2131]], "relaxed_in": "r²SCAN", "starting_structure": "a calculated one from the Alexandria database"}, "values": {"plasma_frequency_eV": 5.52, "rms_fermi_velocity_1e5_m_per_s": 7.89, "resistivity_times_mean_free_path_1e-16_ohm_m2": 14.8, "lowest_plasma_frequency_eV": 4.67, "highest_plasma_frequency_eV": 6.29, "resistivity_times_mean_free_path_along_best_axis_1e-16_ohm_m2": 10.9, "resistivity_times_mean_free_path_along_worst_axis_1e-16_ohm_m2": 21.9}, "ground_state": {"method": "r²SCAN", "program": "dft", "energy_above_hull_meV_per_atom": 42, "magnetic_order": "none"}, "notes_on_the_results": {"notes": ["The plasma frequency is 6.29 eV along a, 5.49 along b and 4.67 along c, with a root mean square of 5.52. On their own k-mesh, these sums have 0.35 states per eV and atom at the Fermi level.", "The resistivity times λ is 10.9 × 10⁻¹⁶ Ω m² along a, 15.2 along b and 21.9 along c, with a harmonic mean of 14.8."]}, "run_times": {"this_property": ["r²SCAN single point with band energies, 11 runs (8 atoms, 400 k-points): from 10 s (bands at 120 k-points) to 28 s (bands at 1,630 k-points) on 16 vCPUs (AMD EPYC), summing to 3.3 min.", "BoltzTraP2, band interpolation and Boltzmann transport, 4 runs (8 atoms, 6 bands): from 12 s (120 irreducible k-points) to 26 s (1,630 irreducible k-points) on 4 vCPUs (AMD EPYC), summing to 63 s.", "BoltzTraP2, band interpolation and Boltzmann transport (8 atoms, 6 bands, 4,873 irreducible k-points): 65 s on 32 vCPUs (Intel Xeon).", "Together these used 92 vCPU-minutes."]}}